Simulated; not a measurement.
{"formula": "Rb4Y3UTe8", "space_group": "R-3m", "property": "effective masses", "method": {"name": "r²SCAN+rVV10 without spin–orbit coupling or phonons, as the bare bands' conductivity masses, averaged over each edge's carriers at 300 K", "program": "The DFT code and BoltzTraP2 26.3.1", "known_error": "We have no test on magnets or on bands as narrow as its holes', whose masses depend strongly on the functional, and whose real carriers often hop as small polarons."}, "notes": ["A carrier's mass is the harmonic mean over directions.", "The distance to the next band is the least at one k-point, among the states within 0.1 eV of the edge.", "A density-of-states mass is that of one band with both spins which would hold as many carriers.", "The moments are held in their order, which a real crystal may have lost at 300 K. Another order, even of nearly the same energy, can halve or double a heavy mass.", "Values are capped at 50 mₑ. A heavier mass is only rough, and the interpolation's noise can make it far too light.", "The calculated cell is nearly 4 copies of a smaller one. That folds the bands, so the next band can be the same one, brought from another wavevector.", "In reality an actinide's 5f bands are much changed by spin–orbit coupling and by correlation, which are left out, so the figures for any edge that is made of them are only a rough guide.", "The remaining notes are on the crystal's structure and ground state.", "A partly filled 5f shell has several states in r²SCAN, and a calculation can end in one that is up to 0.1 eV per atom above the lowest, with another gap and another ranking of the magnetic orders.", "The ground state's moments on uranium are the spins alone, without the orbital moments that spin–orbit coupling brings. The real moments on uranium, and their order, may be quite different, or they may vanish.", "The ground state's two gaps alone don't show whether spin–orbit coupling has inverted the bands.", "With spin–orbit coupling a gap in r²SCAN+rVV10 is usually too narrow, unless the bands are inverted, so it needn't be nearer the real one than the gap without.", "r²SCAN+rVV10 can choose the wrong magnetic order, or give one to a crystal that really has none."], "caution": "Some of these results are doubtful; see the notes after them.", "values": {"electron_mass_mₑ": 0.51, "electron_masses_by_direction_mₑ": {"in the ab plane": 0.44, "along c": 0.74}, "electron_density_of_states_mass_mₑ": 0.82, "effective_density_of_conduction_states_at_300_K_per_cm3": 1.9e+19, "distance_to_the_next_conduction_band_of_its_spin_eV": 0.0, "distance_to_the_conduction_bottom_of_the_other_spin_eV": 0.1, "hole_mass_mₑ": 8.9, "hole_masses_by_direction_mₑ": {"in the ab plane": 6.0, "along c": "over 50"}, "hole_density_of_states_mass_mₑ": 4.0, "effective_density_of_valence_states_at_300_K_per_cm3": 2e+20, "distance_to_the_next_valence_band_of_its_spin_eV": 0.0, "distance_to_the_valence_top_of_the_other_spin_eV": 1.28}, "structure": {"cell": {"a": 9.048, "c": 25.314}, "sites": [["Rb", "3a", 0, 0, 0], ["Rb", "9e", 0.5, 0, 0], ["Y", "9d", 0.5, 0, 0.5], ["U", "3b", 0, 0, 0.5], ["Te", "6c", 0, 0, 0.2338], ["Te", "18h", 0.1634, 0.8366, 0.0986]], "relaxed_in": "r²SCAN+rVV10", "starting_structure": "a calculated one from the Alexandria database"}, "ground_state": {"method": "r²SCAN+rVV10", "program": "dft", "energy_above_hull_meV_per_atom": 2, "magnetic_order": "ferromagnetic", "kind_of_order_is_decided_in_this_method": false}, "notes_on_the_results": {"notes": ["Spin–orbit coupling, which is left out, takes much of r²SCAN+rVV10's gap, so the real masses may be far from these, and even several times lighter.", "Three bands of one spin meet at the conduction bottom, to within 5 meV.", "Holes: 5.98 mₑ in the ab plane and 220 along c, with a harmonic mean of 8.86. Their density-of-states mass, that of one band with both spins which would hold as many carriers as all their valleys do, is 3.97 mₑ. At the edge's own wavevector, the next band of its spin lies 0.05 eV lower. Among the states within 0.1 eV of the edge, that vertical distance falls to zero. The other spin's edge lies about 1.28 eV lower.", "The gap of these bands, 0.40 eV, is well under HSE06's, 1.34, so their edges may be other states than the real ones, or have other shapes.", "The remaining notes are on the crystal's structure and ground state.", "The magnetic order is undecided, since the lowest states are too close to rank with confidence. The spins lie 9.0 Å or more apart and hardly couple, so they would be paramagnetic at all but the lowest temperatures.", "In r²SCAN+rVV10, a gap as narrow as this crystal's is often half the real one, or less."]}, "run_times": {"this_property": ["r²SCAN+rVV10 single point with band energies, 6 runs (16 atoms, 4×4×4 k-mesh, spin-polarised): from 1.7 min (bands at 16 k-points) to 5.9 min (bands at 320 k-points) on 16 vCPUs (Intel Xeon), summing to 18 min.", "BoltzTraP2, band interpolation and Boltzmann transport (16 atoms, 9 bands, 339 irreducible k-points): 7 s on 4 vCPUs (AMD EPYC).", "Together these used 4.7 vCPU-hours."]}}